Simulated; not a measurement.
{"formula": "MgZnO2", "space_group": "Pna2_1", "property": "core-level shift in X-ray photoemission", "of": {"line": "O 1s", "reference": "IrO₂, in space group 136"}, "method": {"name": "r²SCAN without spin–orbit coupling, with a core electron taken out of one atom in a supercell of 64 atoms, and the valence electrons relaxed (ΔSCF). Our own script subtracts the reference crystal's result", "program": "VASP 6.6.1, with our DFT code and pydefect 0.10.1 for a charged supercell's images", "known_error": "In our tests on 16 lines of oxides with a gap, 11 shifts were 0.4 to 1.5 eV above the measured ones, by 1.1 on average, and the others, which were Ti's and those of the narrow-gap Bi₂O₂Se, were up to 0.8 below them."}, "notes": ["The hole leaves the supercell charged. The screening part includes a correction of +0.67 eV for its periodic images, with the electrons' permittivity of 3.3 to 3.4 that our DFT code gives in r²SCAN.", "Counted from the valence band's top, as the known error's measurements of such crystals are too, a shift tells as much of that top as of the atom's charge. Counted from the Fermi level, as most spectra are, the line would lie higher by up to that top's real distance from the conduction band. The top is r²SCAN's, whose error differs between kinds of state, so a small shift between two crystals with unlike tops may be the functional's.", "The sites of O are numbered as the structure lists them, and a value without a site is the mean over its atoms.", "A positive shift is a higher binding energy than the reference's. The initial-state part is from the level's depth in the ground state, and the screening part is positive where the hole is screened less well than in the reference. Satellites, vibrations and surfaces are left out.", "The level's depth is from the crystal's own cell, and the screening part from two runs of the supercell with the same settings, with the hole and without. There the hole's atom is a species of its own, and the others may have softer PAW files.", "The reference was calculated at its measured structure.", "The remaining notes are on the crystal's structure and ground state.", "The gap in r²SCAN is typically 20 to 30% too narrow, by our tests."], "structure": {"cell": {"a": 5.644, "b": 6.494, "c": 5.154}, "sites": [["Mg", "4a", 0.0863, 0.1249, 0], ["Zn", "4a", 0.0825, 0.6251, -0.0002], ["O", "4a", 0.083, 0.1232, 0.6164], ["O", "4a", 0.0825, 0.6267, 0.6142]], "relaxed_in": "r²SCAN", "starting_structure": "a calculated one from the Alexandria database"}, "values": {"binding_energy_from_the_valence_band_top_eV": 528.37, "binding_energy_shift_eV": -1.63, "initial_state_part_eV": -3.59, "screening_part_eV": 1.96, "binding_energy_from_the_valence_band_top_by_site_eV": {"O1": 528.38, "O2": 528.36}, "binding_energy_shift_by_site_eV": {"O1": -1.62, "O2": -1.64}, "initial_state_part_by_site_eV": {"O1": -3.57, "O2": -3.61}, "screening_part_by_site_eV": {"O1": 1.96, "O2": 1.97}, "counted_from": "the valence band's top", "reference_counted_from": "the Fermi level"}, "ground_state": {"method": "r²SCAN", "program": "our DFT code", "energy_above_hull_meV_per_atom": 52, "magnetic_order": "none"}, "run_times": {"this_property": ["Our DFT code, r²SCAN DFPT permittivity and Born charges with their ground state (16 atoms, 96 k-points, further k-points of its own for the field's response): 23 s on 16 vCPUs (AMD EPYC).", "pydefect, image-charge correction: 2 s on 4 vCPUs (AMD EPYC).", "Its runs, timed or not, include those on its reference."]}}